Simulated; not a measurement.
{"formula": "C14H14CoN2O8", "space_group": "P-1", "property": "phonon spectrum", "method": {"name": "harmonic phonons by finite displacements in r²SCAN+rVV10", "program": "The DFT code for the forces and phonopy 4.13 for the interpolation, with our own scripts for the force constants and sums", "known_error": "In our tests of r²SCAN on magnetic insulators, mostly with a U, the highest optical frequency at Γ, without any longitudinal shift, was typically 1% from the measured one and at worst 35% (17 crystals), and the entropy, which lacks the spins' part, up to 22% too low (4)."}, "notes": ["The force constants are from frozen waves at 8 distinct wavevectors, on a superlattice that is at least 10 Å across.", "The LO–TO splitting is from Born charges and ε∞ found by perturbation theory with PBEsol+U, on the crystal as relaxed in PBEsol+U, with a U of 3.32 eV on Co, so the longitudinal modes and the highest frequency are less sure than the rest.", "The optical frequencies at Γ are without the shift of the longitudinal modes.", "The sums over the modes are given whether or not the crystal survives to each temperature, and leave out anharmonicity, thermal expansion and the spins' part.", "An instability between the calculated wavevectors could be missed, as could a weak one to a uniform strain.", "The Debye temperature is that of a Debye spectrum with the same mean frequency, and can lie far from the usual one, which rests on the sound waves.", "The dispersion's lines are in the reciprocal axes of the conventional cell, and run from Γ up to the wave that doubles the primitive cell. A point with * is interpolated, which is least sure for the lowest branches, and can make a real mode imaginary. At ζ = 0 the longitudinal modes have their shift for that direction. Only the lowest and the highest modes are listed, and … stands for the rest.", "Wavevectors q are in the reciprocal axes of the conventional cell.", "The remaining notes are on the crystal's structure and ground state.", "Without a U, the gap in r²SCAN+rVV10 of a compound with moments on an open d shell can be several times too narrow.", "r²SCAN+rVV10 can choose the wrong magnetic order, or give one to a crystal that really has none."], "caution": "Some of these results are doubtful; see the notes after them.", "values": {"has_imaginary_modes": null, "highest_frequency_cm-1": 3420, "optical_frequencies_at_gamma_cm-1": [59, 69, 97, 105, 112, 128, 130, 138, 149, 153, 159, 169, 174, 191, 195, 204, 206, 215, 233, 239, 253, 257, 293, 305, 315, 331, 356, 363, 387, 389, 428, 438, 441, 493, 501, 528, 539, 564, 570, 605, 645, 663, 667, 683, 694, 705, 721, 726, 738, 756, 783, 801, 820, 846, 859, 867, 876, 879, 904, 927, 960, 970, 985, 986, 1004, 1006, 1009, 1017, 1044, 1051, 1066, 1071, 1147, 1162, 1213, 1221, 1226, 1246, 1273, 1283, 1305, 1309, 1319, 1362, 1369, 1388, 1399, 1464, 1502, 1511, 1534, 1536, 1553, 1572, 1582, 1621, 1625, 1644, 1663, 1669, 3128, 3137, 3149, 3149, 3150, 3155, 3159, 3160, 3200, 3201, 3236, 3239, 3363, 3371], "highest_longitudinal_frequency_at_gamma_cm-1": 3420, "frequencies_at_zone_boundary_cm-1": {"q = (0, 0, 1/2)": [23, 37, 47, 51, 79, 99, 107, 127, 132, 138, 143, 150, 151, 161, 172, 174, 185, 194, 201, 211, 219, 227, 230, 249, 270, 280, 281, 316, 328, 362, 374, 378, 398, 428, 439, 449, 499, 505, 531, 536, 564, 570, 602, 646, 665, 667, 680, 705, 709, 725, 725, 739, 756, 788, 798, 818, 844, 856, 875, 878, 879, 904, 928, 953, 978, 985, 985, 999, 1007, 1012, 1018, 1044, 1051, 1066, 1071, 1148, 1161, 1218, 1224, 1226, 1245, 1278, 1287, 1306, 1309, 1319, 1362, 1370, 1396, 1400, 1465, 1500, 1516, 1531, 1542, 1554, 1572, 1582, 1620, 1626, 1645, 1662, 1669, 3135, 3147, 3149, 3149, 3152, 3155, 3159, 3160, 3201, 3201, 3236, 3239, 3362, 3382], "q = (0, 1/2, 1/2)": [33, 61, 74, 84, 91, 96, 99, 105, 117, 118, 139, 143, 155, 167, 176, 177, 190, 195, 208, 211, 217, 234, 242, 246, 254, 272, 282, 313, 345, 350, 368, 390, 398, 428, 438, 443, 502, 504, 527, 543, 564, 570, 603, 646, 663, 667, 677, 705, 710, 718, 725, 749, 756, 789, 798, 817, 842, 856, 874, 879, 884, 902, 928, 954, 980, 984, 987, 1004, 1005, 1014, 1016, 1046, 1051, 1067, 1071, 1149, 1161, 1214, 1223, 1225, 1241, 1281, 1283, 1306, 1309, 1319, 1362, 1370, 1391, 1399, 1465, 1501, 1512, 1538, 1538, 1554, 1573, 1582, 1620, 1626, 1647, 1663, 1669, 3133, 3139, 3149, 3150, 3150, 3156, 3160, 3160, 3201, 3202, 3236, 3239, 3365, 3371], "q = (0, 1/2, 0)": [38, 53, 64, 68, 78, 96, 98, 115, 118, 128, 145, 149, 152, 155, 161, 166, 177, 204, 206, 210, 215, 217, 241, 257, 279, 290, 308, 311, 333, 360, 372, 373, 396, 429, 440, 448, 490, 501, 532, 537, 564, 572, 606, 645, 661, 673, 680, 695, 712, 723, 724, 750, 761, 784, 803, 817, 846, 862, 866, 877, 883, 903, 928, 963, 969, 985, 989, 1004, 1009, 1011, 1017, 1047, 1051, 1066, 1072, 1148, 1162, 1218, 1218, 1226, 1250, 1276, 1281, 1305, 1309, 1319, 1362, 1370, 1386, 1399, 1466, 1502, 1513, 1536, 1538, 1553, 1571, 1582, 1621, 1626, 1642, 1664, 1669, 3130, 3135, 3149, 3150, 3150, 3156, 3159, 3160, 3202, 3202, 3236, 3239, 3363, 3373], "q = (1/2, 0, 0)": [46, 61, 64, 70, 76, 84, 109, 116, 123, 136, 140, 148, 154, 160, 163, 173, 183, 184, 205, 207, 211, 233, 254, 256, 280, 292, 305, 306, 331, 349, 364, 386, 396, 429, 433, 440, 493, 505, 526, 544, 564, 573, 605, 647, 663, 670, 682, 688, 717, 721, 724, 736, 757, 783, 799, 815, 845, 857, 867, 878, 888, 901, 932, 960, 971, 985, 989, 1001, 1006, 1011, 1011, 1035, 1052, 1066, 1071, 1151, 1162, 1215, 1218, 1228, 1244, 1274, 1285, 1308, 1311, 1318, 1362, 1370, 1382, 1398, 1464, 1500, 1512, 1552, 1560, 1564, 1573, 1583, 1617, 1618, 1646, 1663, 1668, 3129, 3132, 3149, 3150, 3150, 3154, 3159, 3160, 3201, 3202, 3237, 3239, 3367, 3394], "q = (1/2, 1/2, 1/2)": [47, 70, 72, 83, 98, 106, 109, 118, 118, 129, 136, 141, 147, 160, 176, 181, 188, 189, 206, 212, 215, 233, 234, 257, 274, 275, 285, 312, 344, 344, 362, 386, 397, 431, 432, 441, 501, 504, 524, 545, 564, 572, 602, 648, 664, 667, 681, 700, 702, 721, 725, 735, 754, 788, 800, 818, 843, 862, 865, 873, 887, 902, 931, 955, 972, 987, 989, 1003, 1003, 1009, 1013, 1035, 1051, 1066, 1073, 1148, 1164, 1214, 1220, 1230, 1240, 1276, 1284, 1309, 1311, 1319, 1362, 1370, 1383, 1398, 1465, 1499, 1512, 1552, 1556, 1562, 1575, 1582, 1615, 1619, 1646, 1661, 1668, 3128, 3134, 3149, 3150, 3150, 3154, 3158, 3160, 3200, 3202, 3237, 3239, 3367, 3390], "q = (1/2, 0, 1/2)": [50, 60, 73, 79, 86, 98, 109, 115, 119, 135, 142, 149, 160, 160, 171, 172, 189, 195, 201, 211, 213, 229, 231, 250, 269, 278, 282, 330, 338, 357, 358, 381, 397, 428, 433, 451, 498, 502, 533, 539, 562, 574, 602, 648, 663, 665, 679, 698, 704, 722, 723, 742, 755, 787, 799, 816, 841, 860, 868, 875, 890, 899, 932, 954, 974, 987, 987, 1003, 1005, 1010, 1013, 1036, 1051, 1066, 1072, 1148, 1164, 1214, 1222, 1229, 1240, 1274, 1286, 1308, 1311, 1319, 1362, 1370, 1382, 1399, 1464, 1500, 1512, 1553, 1557, 1564, 1572, 1584, 1617, 1618, 1643, 1663, 1668, 3126, 3135, 3149, 3150, 3150, 3154, 3159, 3161, 3201, 3202, 3237, 3239, 3370, 3383], "q = (1/2, 1/2, 0)": [55, 63, 66, 72, 87, 107, 115, 116, 119, 129, 134, 144, 152, 159, 166, 175, 176, 189, 202, 206, 213, 234, 236, 260, 273, 295, 306, 323, 332, 356, 370, 372, 392, 428, 434, 451, 491, 497, 532, 537, 563, 575, 605, 647, 663, 669, 682, 690, 716, 721, 724, 733, 755, 782, 801, 820, 844, 851, 869, 878, 886, 903, 930, 960, 971, 986, 989, 1000, 1003, 1011, 1012, 1035, 1052, 1066, 1071, 1151, 1161, 1216, 1218, 1227, 1244, 1275, 1285, 1308, 1311, 1318, 1362, 1370, 1382, 1397, 1464, 1500, 1511, 1553, 1557, 1565, 1573, 1583, 1615, 1621, 1642, 1663, 1668, 3130, 3130, 3149, 3150, 3151, 3154, 3158, 3160, 3200, 3202, 3237, 3239, 3370, 3384]}, "dispersion_cm-1": {"(ζ, 0, 0)": {"ζ = 0": [0, 0, 0, 59, 69, 97, 106, 113, 128, 130, 139, 149, 153, 159, 169, 174, 191, "…", 3202, 3237, 3239, 3363, 3397], "ζ = 1/4*": [30, 39, 62, 74, 87, 92, 101, 102, 128, 134, 140, 145, 153, 156, 166, "…", 3202, 3237, 3239, 3365, 3396], "ζ = 1/2": [46, 61, 64, 70, 76, 84, 109, 116, 123, 136, 140, 148, 154, 160, 163, "…", 3202, 3237, 3239, 3367, 3394]}, "(0, ζ, 0)": {"ζ = 0": [0, 0, 0, 59, 69, 97, 105, 112, 128, 130, 140, 149, 153, 161, 169, 174, 191, "…", 3202, 3236, 3239, 3363, 3373], "ζ = 1/4*": [25, 31, 45, 68, 72, 96, 101, 110, 127, 134, 136, 144, 155, 162, 163, "…", 3202, 3236, 3239, 3363, 3373], "ζ = 1/2": [38, 53, 64, 68, 78, 96, 98, 115, 118, 128, 145, 149, 152, 155, 161, "…", 3202, 3236, 3239, 3363, 3373]}, "(0, 0, ζ)": {"ζ = 0": [0, 0, 0, 60, 69, 97, 105, 113, 128, 130, 138, 149, 153, 159, 169, 174, 191, "…", 3201, 3237, 3239, 3363, 3388], "ζ = 1/4*": [13, 24, 49, 64, 75, 99, 106, 111, 117, 136, 139, 149, 157, 162, 167, "…", 3201, 3236, 3239, 3363, 3385], "ζ = 1/2": [23, 37, 47, 51, 79, 99, 107, 127, 132, 138, 143, 150, 151, 161, 172, "…", 3201, 3236, 3239, 3362, 3382]}}, "density_of_states": {"bin_width_cm-1": 200, "percent_of_modes": [15, 13, 8, 11, 11, 8, 11, 7, 4, 0, 0, 0, 0, 0, 0, 7, 5, 0]}, "mean_frequency_cm-1": 1059, "mean_frequency_by_element_cm-1": {"N": 852, "H": 1675, "Co": 205, "C": 875, "O": 463}, "debye_temperature_of_the_mean_frequency_K": 2032, "widest_gap_cm-1": 1457, "branch_groups": [{"branches": 33, "range_cm-1": [0, 398], "kinetic_energy_percent": {"O": 46, "C": 34}}, {"branches": 3, "range_cm-1": [428, 451], "kinetic_energy_percent": {"C": 64, "H": 20, "O": 13}}, {"branches": 2, "range_cm-1": [490, 506], "kinetic_energy_percent": {"O": 55, "C": 24, "H": 11}}, {"branches": 2, "range_cm-1": [524, 545], "kinetic_energy_percent": {"C": 35, "O": 28, "N": 19, "H": 17}}, {"branches": 2, "range_cm-1": [562, 575], "kinetic_energy_percent": {"C": 42, "N": 20, "H": 19, "O": 19}}, {"branches": 1, "range_cm-1": [602, 606], "kinetic_energy_percent": {"O": 48, "C": 42}}, {"branches": 1, "range_cm-1": [645, 648], "kinetic_energy_percent": {"C": 54, "H": 24, "O": 22}}, {"branches": 9, "range_cm-1": [661, 761], "kinetic_energy_percent": {"C": 44, "H": 36, "O": 14}}, {"branches": 1, "range_cm-1": [782, 789], "kinetic_energy_percent": {"O": 48, "C": 37, "H": 15}}, {"branches": 1, "range_cm-1": [798, 804], "kinetic_energy_percent": {"C": 81, "O": 12}}, {"branches": 1, "range_cm-1": [814, 820], "kinetic_energy_percent": {"H": 87}}, {"branches": 5, "range_cm-1": [841, 890], "kinetic_energy_percent": {"H": 49, "C": 39, "O": 10}}, {"branches": 1, "range_cm-1": [899, 904], "kinetic_energy_percent": {"H": 59, "C": 36}}, {"branches": 1, "range_cm-1": [927, 932], "kinetic_energy_percent": {"C": 57, "H": 41}}, {"branches": 1, "range_cm-1": [953, 963], "kinetic_energy_percent": {"H": 45, "C": 30, "O": 25}}, {"branches": 3, "range_cm-1": [969, 989], "kinetic_energy_percent": {"H": 67, "C": 26}}, {"branches": 4, "range_cm-1": [999, 1018], "kinetic_energy_percent": {"H": 68, "C": 20, "O": 12}}, {"branches": 2, "range_cm-1": [1035, 1052], "kinetic_energy_percent": {"H": 50, "C": 49}}, {"branches": 2, "range_cm-1": [1066, 1073], "kinetic_energy_percent": {"C": 63, "H": 36}}, {"branches": 1, "range_cm-1": [1147, 1151], "kinetic_energy_percent": {"H": 74, "C": 20}}, {"branches": 1, "range_cm-1": [1161, 1164], "kinetic_energy_percent": {"H": 57, "C": 35}}, {"branches": 3, "range_cm-1": [1213, 1230], "kinetic_energy_percent": {"H": 57, "N": 20, "C": 13, "O": 10}}, {"branches": 1, "range_cm-1": [1240, 1261], "kinetic_energy_percent": {"H": 39, "N": 32, "C": 17, "O": 12}}, {"branches": 2, "range_cm-1": [1273, 1287], "kinetic_energy_percent": {"H": 57, "C": 25, "N": 13}}, {"branches": 2, "range_cm-1": [1305, 1311], "kinetic_energy_percent": {"C": 64, "N": 22, "H": 14}}, {"branches": 1, "range_cm-1": [1318, 1319], "kinetic_energy_percent": {"C": 71, "H": 28}}, {"branches": 1, "range_cm-1": [1362, 1363], "kinetic_energy_percent": {"H": 76, "C": 20}}, {"branches": 1, "range_cm-1": [1369, 1370], "kinetic_energy_percent": {"H": 61, "N": 22, "C": 16}}, {"branches": 2, "range_cm-1": [1382, 1402], "kinetic_energy_percent": {"C": 64, "O": 31}}, {"branches": 1, "range_cm-1": [1464, 1468], "kinetic_energy_percent": {"C": 67, "H": 32}}, {"branches": 1, "range_cm-1": [1499, 1502], "kinetic_energy_percent": {"C": 64, "H": 27}}, {"branches": 1, "range_cm-1": [1511, 1519], "kinetic_energy_percent": {"H": 48, "C": 44}}, {"branches": 4, "range_cm-1": [1531, 1575], "kinetic_energy_percent": {"C": 59, "H": 22, "O": 12}}, {"branches": 1, "range_cm-1": [1581, 1584], "kinetic_energy_percent": {"C": 77, "N": 17}}, {"branches": 2, "range_cm-1": [1615, 1629], "kinetic_energy_percent": {"H": 79, "C": 13}}, {"branches": 1, "range_cm-1": [1642, 1647], "kinetic_energy_percent": {"C": 80, "H": 16}}, {"branches": 2, "range_cm-1": [1661, 1669], "kinetic_energy_percent": {"C": 87, "H": 11}}, {"branches": 8, "range_cm-1": [3126, 3162], "kinetic_energy_percent": {"H": 92}}, {"branches": 2, "range_cm-1": [3200, 3203], "kinetic_energy_percent": {"H": 92}}, {"branches": 2, "range_cm-1": [3236, 3239], "kinetic_energy_percent": {"H": 91}}, {"branches": 2, "range_cm-1": [3362, 3420], "kinetic_energy_percent": {"H": 94}}], "zero_point_energy_meV_per_atom": 197.0, "vibrational_free_energy_meV_per_atom": {"50 K": 197, "100 K": 196, "200 K": 191, "298 K": 182, "600 K": 136, "1000 K": 36}, "vibrational_entropy_J_per_K_mol_atoms": {"50 K": 0.9, "100 K": 2.9, "200 K": 6.7, "298 K": 10.1, "600 K": 19.3, "1000 K": 28.5}, "isochoric_heat_capacity_J_per_K_mol_atoms": {"50 K": 1.7, "100 K": 4.0, "200 K": 7.3, "298 K": 10.0, "600 K": 16.1, "1000 K": 19.9}, "isochoric_specific_heat_at_298_K_J_per_g_K": 0.986, "mean_on_site_force_constant_N_per_m": {"N": 804, "H": 234, "Co": 193, "C": 808, "O": 411}, "rms_displacement_along_one_axis_at_298_K_Å": null, "rms_displacement_along_one_axis_at_0_K_Å": null, "rms_displacement_by_axis_at_298_K_Å": null}, "structure": {"cell": {"a": 5.237, "b": 6.962, "c": 9.707, "alpha": 88.4, "beta": 83.15, "gamma": 75.44}, "sites": [["N", "2i", 0.1347, 0.3206, 0.8308], ["H", "2i", 0.2468, 0.5357, 0.0933], ["H", "2i", 0.2788, 0.0094, 0.4349], ["H", "2i", 0.3565, 0.3908, 0.3224], ["H", "2i", 0.3803, 0.8152, 0.8454], ["H", "2i", 0.446, 0.3125, 0.5113], ["H", "2i", 0.5177, 0.1861, 0.7498], ["H", "2i", 0.4761, 0.197, 0.0152], ["Co", "1a", 0, 0, 0], ["C", "2i", 0.0316, 0.4681, 0.5699], ["C", "2i", 0.0552, 0.9374, 0.691], ["C", "2i", 0.0677, 0.0183, 0.4405], ["C", "2i", 0.1058, 0.5592, 0.1856], ["C", "2i", 0.1599, 0.4845, 0.3143], ["C", "2i", 0.2843, 0.3548, 0.5942], ["C", "2i", 0.3318, 0.2823, 0.7244], ["O", "2i", 0.1033, 0.0117, 0.1988], ["O", "2i", 0.1749, 0.2317, 0.9515], ["O", "2i", 0.3009, 0.8609, 0.6857], ["O", "2i", 0.3609, 0.7941, 0.9475]], "relaxed_in": "r²SCAN+rVV10", "starting_structure": "a measured one from the Crystallography Open Database"}, "ground_state": {"method": "r²SCAN+rVV10", "program": "dft", "energy_above_hull_meV_per_atom": 268, "magnetic_order": "antiferromagnetic"}, "notes_on_the_results": {"notes": ["The zone's boundary is listed only where a wave doubles the cell. The softest mode there has 44% of its kinetic energy on O, 25% on Co and 19% on C, and moves the atoms mostly along b. H moves furthest.", "A mode at Γ or on the zone's boundary is too soft, beside the calculation's noise, to be sure of its frequency or that it's real, so the displacements are unsettled and may be far off, and the sums at 50 to 200 K are less sure than the rest.", "The forces are those of its calculated antiferromagnetic order at 0 K.", "The remaining notes are on the crystal's structure and ground state.", "Its volume ends 6% smaller than in the measured structure from which it began. The calculation leaves out thermal and zero-point expansion."]}, "run_times": {"this_property": ["r²SCAN+rVV10 single point, 541 runs (spin-polarised): from 65 s (78 atoms, 96 k-points) to 8.2 min (156 atoms, 48 k-points) on 16 vCPUs, summing to 30 h.", "PBEsol+U single point, 2 runs (78 atoms, 18 k-points, spin-polarised): 11 to 13 s each on 16 vCPUs (AMD EPYC).", "PBEsol+U search for the lowest filling of the orbitals (78 atoms, 6 k-points, spin-polarised, light settings): 42 s on 16 vCPUs (AMD EPYC).", "PBEsol+U relaxation, 3 runs (78 atoms, spin-polarised): from 17 s (18 k-points, 2 steps) to 97 s (18 k-points, 14 steps) on 16 vCPUs (AMD EPYC), summing to 2.6 min.", "PBEsol+U single point with band energies, 2 runs (78 atoms, 60 k-points, spin-polarised): 57 s (bands at 36 k-points) and 3.6 min (bands at 68 k-points) on 16 vCPUs.", "PBEsol+U DFPT permittivity and Born charges with their ground state (78 atoms, 24 k-points, further k-points of its own for the field's response, spin-polarised): 7.9 min on 16 vCPUs (AMD EPYC).", "phonopy, phonon spectrum and thermal properties from given force constants (39 atoms): 68 s on 4 vCPUs (Intel Xeon).", "phonopy, phonon density of states from given force constants (39 atoms): 22 s on 4 vCPUs (Intel Xeon).", "phonopy, phonon dispersion from given force constants (39 atoms): 2 s on 4 vCPUs (Intel Xeon).", "Together these used 487 vCPU-hours."]}}